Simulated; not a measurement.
{"formula": "Ti2AlC", "space_group": "P6_3/mmc", "property": "orbital make-up of the electronic states", "method": {"name": "r²SCAN, with Löwdin's projections of the states", "program": "our DFT code", "known_error": "In our tests on 61 crystals, our DFT code and VASP agreed within 0.05 eV on a centre and 1 point on a share nine times in ten, but another choice of orbitals often changes a share by 10 to 60% of itself, and typically moves a centre by 0.1 eV, or by 0.3 for an early metal's d and 0.7 for a metal's p."}, "notes": ["Our DFT code projects the states on free atoms' orbitals, made orthogonal by Löwdin's method, and our own script averages over energy, so counts and shares are approximate.", "A shell's centre is the mean energy of the middle 80% of its filled states, over all its element's atoms, and its marks are the means around their 10% and 90% points. Its count includes its share of the bonds, so a formally empty shell has one too.", "Energies are from the Fermi level, and states are counted down to −17 eV. A shell may have gaps between its marks, so its centre is a mean and needn't be a level. Weight in a distant band can pull a mark far out, and the centre too.", "Densities of states are of both spins, and are converged to about 5%, except beside narrow peaks and in dips. Those at the Fermi level are averaged over about 0.1 eV, so beside a steep edge they take in its tail.", "The rest of the states lies in shells that aren't named, such as most elements' outer s, or in no orbital, as between the atoms. Most metals' empty p shells aren't projected on, so their neighbours' counts and shares take in part of that weight."], "values": {"filled_shells": {"Ti 3d": {"electrons_per_atom": 2.8, "centre_eV": -2.2, "lower_mark_eV": -6.2, "upper_mark_eV": -0.4}, "Al 3p": {"electrons_per_atom": 2.4, "centre_eV": -2.5, "lower_mark_eV": -6.2, "upper_mark_eV": -0.8}, "C 2p": {"electrons_per_atom": 3.3, "centre_eV": -3.41, "lower_mark_eV": -4.8, "upper_mark_eV": -2.3}}, "states_at_the_fermi_level_per_eV_per_atom": 0.31, "mean_states_per_eV_per_atom_in_ranges_from_the_fermi_level": {"−1.5 to 0 eV": 0.65, "−0.3 to 0 eV": 0.34, "0 to 0.3 eV": 0.32, "0 to 1.5 eV": 0.45}, "shares_at_the_fermi_level_percent": {"Ti 3d": 81, "Al 3p": 10, "C 2p": 2, "the rest": 7}, "states_at_the_fermi_level_per_eV_per_atom_of_its_element": {"Ti 3d": 0.51, "Al 3p": 0.12, "C 2p": 0.024}}, "structure": {"cell": {"a": 3.055, "c": 13.717}, "sites": [["Ti", "4f", "1/3", "2/3", 0.5834], ["Al", "2c", "1/3", "2/3", 0.25], ["C", "2a", 0, 0, 0]], "relaxed_in": "r²SCAN", "starting_structure": "a calculated one from the Materials Project"}, "ground_state": {"method": "r²SCAN", "program": "our DFT code", "energy_above_hull_meV_per_atom": 0, "magnetic_order": "none"}, "notes_on_the_results": {"notes": ["Within 1.5 eV of the Fermi level the density of states, per eV and atom and averaged over about 0.1 eV, is highest (0.97) at −0.90 eV. It stays above half of that from −1.63 to −0.43 eV. Within 1.5 eV of the Fermi level it is lowest (0.31) at +0.05 eV."]}, "run_times": {"this_property": ["Our DFT code, r²SCAN single point with density of states (8 atoms, 507 k-points, 3,125-point k-mesh for the density of states): 25 s on 4 vCPUs (AMD EPYC)."]}}